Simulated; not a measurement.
{"material": "amorphous SiO₂/largely crystalline HfO₂ with an oxide layer of 50% Cs and 50% Sc", "family": "dipole layers between amorphous silica and largely crystalline hafnia", "design": {"dopant": "Cs", "codopant": "Sc", "share": 50}, "added_cations_1e14_per_cm2": {"Cs": 3.63, "Sc": 3.63}, "method": "Learned potentials made this structure. NEP89 quenched the two films, and PET-MAD relaxed them, and then, with every mass set to 25 u, melted the middle of the stack at 5000 K, held it at 3200 K for 4.5 ps, cooled it to 1400 K in 9 ps and then to 100 K, and relaxed it. r²SCAN at 500 eV (PAW, Γ point, dipole correction) then relaxed it for up to 12 steps, towards 0.12 eV/Å. Atoms tagged 0 stayed where the potentials put them, and those tagged 2 moved as one body. The undoped stacks' and crystalline oxides' values were calculated beforehand in the DFT code, with the same PAW files. A threshold shift is the vacuum step of a blank, which is the same stack with a layer of HfO₂, less this stack's.", "check_against_measurements": "This method missed its check: for six elements, differences between mean shifts were 0.32 V off, where 0.25 was allowed and predicting no change gives 0.44. That supports a large change's direction, and not its size. The other quantities are unchecked. No measured shift was compared for Cs. Measured with Sc alone, in other stacks: −0.05 V for a whole film of its oxide, with fixed charge taken out (Adachi et al., ECS Transactions 11(4), 157, 2007).", "limits": "There is no silicon channel, gate metal or fixed charge, and the layer was put at the interface by hand. The potentials have no explicit long-range electrostatics. PET-MAD's energies favour large dipoles more than r²SCAN's do, so it probably exaggerates differences between layers. The slab's free faces can set its gap. The melt's height is fixed by an assumed volume for each oxide, which the added thickness mostly repeats.", "note": "This is one small glass. Its step scatters from glass to glass by 0.6 to 1.2 V, depending on the layer, so only the mean of many is a prediction. A state's shares are as the DFT code divides it among the atoms, and another division would give other shares.", "zero_of_the_shifts": "The blank only adds HfO₂ to HfO₂, which should shift nothing, yet its vacuum step lies 0.26 ± 0.05 V from that of the stack with no layer, for an unknown cause. So the zero of these shifts is unsure by about that much, and those from the blank were mostly more negative than the measured ones.", "threshold_shift_of_all_cells_V": {"mean": -1.004, "standard_error": 0.094, "cells": 127, "mean_from_the_stack_with_no_layer": -0.738}, "r2SCAN": {"vacuum_step_hafnia_less_silica_eV": 1.07, "slab_gap_eV": 2.295, "highest_filled_state_shares": {"Si": 0.03, "O": 0.94, "Hf": 0.01, "Sc": 0.0, "Cs": 0.01}, "lowest_empty_state_shares": {"Si": 0.3, "O": 0.65, "Hf": 0.0, "Sc": 0.03, "Cs": 0.01}, "threshold_shift_V": -2.311, "largest_force_left_eV_per_angstrom": 0.08, "dopants": {"Cs": {"effective_coordination_number": 6.6, "oxygen_bond_angstrom": 3.139, "share_of_its_oxygens_on_Si": 0.69, "share_of_its_oxygens_on_Hf": 0.31}, "Sc": {"effective_coordination_number": 4.35, "oxygen_bond_angstrom": 2.062, "share_of_its_oxygens_on_Si": 0.64, "share_of_its_oxygens_on_Hf": 0.29}}, "Si_O_Si_bridges": 42, "oxygens_on_one_Si": 12, "O_O_bonds": 0}, "structure_from_the_learned_potentials": {"cell_angstrom": [10.5, 10.5, 30.0], "elements": "Si Si O O O O Si Si O Si Si Si O O Si O O O O O Si Si Si O Si Si O O Si Si O Si O O O O O Si Si O O O O O O O O O O O Si O Si O O O Si O O O Si O O O O O O O O Si Si O O O O O Hf Hf Hf O O O Hf O O O O O Hf O Hf O Hf O O O O Hf O O Hf O Hf Hf Hf O O Hf Hf O Hf O O O O O Hf O O O O O Hf Hf Hf O Hf O Hf O O O O O O Hf O O O O O Hf O Hf Sc Sc O O Cs Cs O O O O O Sc Cs Sc O Cs", "tags": "1110111010001000001010101001111100010000111001100100101001011110011001011121111112121222212121211222122211121122221211122121211222111122222211211111111111111111", "positions_angstrom": [[2.258, 1.732, 11.419], [8.008, 1.132, 9.446], [1.757, 5.683, 9.847], [2.651, 1.291, 7.486], [3.842, 1.751, 11.25], [6.687, 1.25, 12.313], [4.218, 8.068, 12.764], [8.625, 1.405, 6.377], [4.46, 6.436, 12.593], [2.862, 2.906, 7.417], [1.826, 6.92, 8.77], [10.411, 3.842, 6.327], [3.618, 8.263, 14.224], [6.499, 3.457, 7.65], [7.624, 4.631, 7.694], [4.256, 3.054, 6.495], [7.015, 5.874, 6.87], [8.949, 10.359, 5.954], [5.662, 8.769, 12.484], [7.37, 8.236, 5.828], [8.181, 0.666, 12.238], [3.783, 0.12, 7.524], [2.467, 4.242, 10.125], [3.461, 9.398, 6.493], [7.19, 8.308, 12.172], [7.291, 8.768, 9.035], [8.755, 1.414, 8.02], [7.965, 4.048, 13.966], [9.087, 3.312, 13.109], [7.722, 3.992, 10.56], [9.093, 1.652, 13.188], [5.34, 1.431, 17.163], [2.096, 7.242, 5.623], [6.136, 8.044, 8.145], [7.091, 1.838, 5.891], [5.398, 10.407, 16.712], [9.135, 4.276, 7.24], [0.604, 6.722, 6.111], [6.324, 7.329, 6.681], [3.176, 3.6, 8.875], [1.878, 2.061, 12.997], [8.184, 9.569, 12.627], [9.047, 3.792, 11.499], [7.843, 4.937, 9.258], [9.776, 2.42, 5.745], [7.442, 8.12, 10.526], [1.664, 8.342, 9.58], [1.421, 3.504, 6.91], [3.222, 7.095, 7.946], [6.533, 4.435, 11.517], [3.409, 7.758, 6.468], [8.639, 8.682, 8.076], [3.794, 4.962, 12.564], [4.869, 7.239, 5.959], [3.338, 8.688, 11.494], [10.0, 7.893, 5.846], [8.78, 8.806, 6.427], [1.841, 0.252, 10.811], [7.026, 10.352, 9.282], [7.211, 2.496, 9.971], [1.623, 3.493, 13.819], [7.501, 6.963, 12.977], [2.247, 4.839, 13.037], [5.224, 0.85, 7.299], [3.758, 9.966, 8.985], [0.022, 3.779, 13.712], [3.782, 4.542, 11.005], [0.204, 5.249, 5.49], [0.657, 6.54, 7.728], [2.715, 9.482, 10.201], [5.748, 2.313, 6.778], [8.909, 0.77, 10.748], [1.135, 5.98, 20.768], [1.186, 7.671, 18.841], [8.057, 2.525, 24.504], [6.369, 2.689, 20.795], [7.689, 6.077, 19.35], [4.976, 4.338, 20.365], [5.007, 7.855, 20.288], [3.845, 6.075, 20.463], [3.771, 7.76, 18.564], [2.807, 6.03, 24.498], [10.318, 7.703, 20.381], [10.499, 2.528, 24.447], [6.377, 4.484, 18.911], [8.059, 6.024, 24.499], [2.801, 9.529, 24.502], [10.453, 7.781, 22.491], [9.204, 7.777, 24.077], [1.139, 9.469, 20.715], [6.617, 9.525, 22.977], [3.821, 2.599, 20.744], [9.205, 0.774, 24.079], [1.142, 2.53, 20.813], [7.73, 4.272, 22.688], [4.367, 1.482, 18.584], [9.199, 2.404, 20.248], [3.951, 0.776, 24.077], [5.203, 0.775, 22.492], [7.732, 0.773, 22.691], [2.535, 2.591, 19.243], [5.204, 7.774, 22.49], [3.951, 7.778, 24.074], [3.953, 4.277, 24.079], [10.356, 0.667, 20.238], [6.34, 6.069, 20.887], [9.106, 5.978, 20.759], [1.368, 6.03, 22.971], [7.824, 9.452, 19.282], [8.957, 7.657, 18.811], [6.617, 6.024, 22.976], [7.731, 7.776, 22.689], [5.203, 4.276, 22.494], [10.454, 0.776, 22.491], [3.9, 9.687, 20.193], [10.5, 6.029, 24.444], [2.484, 6.007, 18.932], [6.815, 2.185, 17.3], [2.398, 9.274, 16.856], [2.481, 7.781, 22.683], [2.482, 0.78, 22.686], [6.483, 7.776, 18.921], [6.616, 2.522, 22.977], [7.537, 2.753, 19.035], [1.365, 9.53, 22.972], [3.708, 4.24, 18.602], [5.168, 0.815, 20.388], [10.495, 9.53, 24.447], [1.368, 2.529, 22.974], [2.806, 2.529, 24.503], [2.163, 3.543, 15.297], [9.099, 9.447, 20.789], [9.329, 0.156, 18.583], [6.33, 9.444, 20.885], [5.242, 9.525, 24.445], [9.204, 4.274, 24.075], [5.248, 2.525, 24.451], [5.25, 6.029, 24.45], [8.052, 9.526, 24.51], [2.482, 4.278, 22.688], [1.204, 4.223, 18.831], [10.281, 4.231, 20.322], [10.454, 4.275, 22.489], [2.357, 9.36, 18.855], [6.418, 5.307, 13.735], [5.495, 2.674, 11.682], [4.761, 3.874, 13.259], [8.876, 4.429, 18.739], [10.451, 6.91, 12.074], [10.237, 5.434, 16.327], [1.532, 0.824, 18.843], [1.529, 3.047, 10.705], [5.281, 5.554, 15.318], [2.759, 6.114, 16.834], [4.509, 2.511, 16.268], [3.928, 4.384, 16.233], [4.26, 0.608, 14.222], [3.631, 7.895, 16.35], [6.86, 0.742, 19.329], [0.052, 0.529, 16.006]]}, "structure_after_r2SCAN": {"cell_angstrom": [10.5, 10.5, 30.0], "elements": "Si Si O O O O Si Si O Si Si Si O O Si O O O O O Si Si Si O Si Si O O Si Si O Si O O O O O Si Si O O O O O O O O O O O Si O Si O O O Si O O O Si O O O O O O O O Si Si O O O O O Hf Hf Hf O O O Hf O O O O O Hf O Hf O Hf O O O O Hf O O Hf O Hf Hf Hf O O Hf Hf O Hf O O O O O Hf O O O O O Hf Hf Hf O Hf O Hf O O O O O O Hf O O O O O Hf O Hf Sc Sc O O Cs Cs O O O O O Sc Cs Sc O Cs", "tags": "1110111010001000001010101001111100010000111001100100101001011110011001011121111112121222212121211222122211121122221211122121211222111122222211211111111111111111", "positions_angstrom": [[2.348, 1.715, 11.401], [8.028, 1.12, 9.457], [1.808, 5.687, 9.854], [2.651, 1.291, 7.486], [3.932, 1.73, 11.209], [6.794, 1.235, 12.314], [4.342, 8.026, 12.61], [8.625, 1.405, 6.377], [4.636, 6.416, 12.393], [2.862, 2.906, 7.417], [1.826, 6.92, 8.77], [10.411, 3.842, 6.327], [3.685, 8.132, 14.033], [6.499, 3.457, 7.65], [7.624, 4.631, 7.694], [4.256, 3.054, 6.495], [7.015, 5.874, 6.87], [8.949, 10.359, 5.954], [5.773, 8.77, 12.398], [7.37, 8.236, 5.828], [8.29, 0.67, 12.236], [3.783, 0.12, 7.524], [2.502, 4.234, 10.147], [3.461, 9.398, 6.493], [7.311, 8.332, 12.131], [7.291, 8.768, 9.035], [8.755, 1.414, 8.02], [8.116, 4.082, 13.897], [9.237, 3.315, 13.077], [7.784, 3.973, 10.56], [9.235, 1.662, 13.133], [6.122, 1.46, 16.724], [2.096, 7.242, 5.623], [6.136, 8.044, 8.145], [7.091, 1.838, 5.891], [6.195, 10.507, 16.116], [9.135, 4.276, 7.24], [0.604, 6.722, 6.111], [6.324, 7.329, 6.681], [3.176, 3.6, 8.875], [1.988, 2.044, 12.967], [8.315, 9.568, 12.588], [9.139, 3.784, 11.454], [7.843, 4.937, 9.258], [9.776, 2.42, 5.745], [7.52, 8.109, 10.49], [1.644, 8.355, 9.548], [1.421, 3.504, 6.91], [3.222, 7.095, 7.946], [6.603, 4.401, 11.535], [3.409, 7.758, 6.468], [8.639, 8.682, 8.076], [3.911, 4.982, 12.537], [4.869, 7.239, 5.959], [3.429, 8.626, 11.369], [10.0, 7.893, 5.846], [8.78, 8.806, 6.427], [1.889, 0.236, 10.818], [7.026, 10.352, 9.282], [7.255, 2.491, 9.965], [1.784, 3.469, 13.802], [7.678, 6.985, 12.898], [2.372, 4.86, 13.046], [5.224, 0.85, 7.299], [3.758, 9.966, 8.985], [0.181, 3.775, 13.688], [3.838, 4.479, 11.004], [0.204, 5.249, 5.49], [0.657, 6.54, 7.728], [2.726, 9.466, 10.176], [5.748, 2.313, 6.778], [8.97, 0.753, 10.713], [1.888, 5.869, 20.423], [1.904, 7.562, 18.516], [8.834, 2.411, 24.144], [7.132, 2.565, 20.423], [8.434, 5.965, 19.006], [5.733, 4.222, 20.025], [5.766, 7.73, 19.933], [4.605, 5.944, 20.159], [4.482, 7.565, 18.223], [3.584, 5.916, 24.138], [11.052, 7.611, 20.048], [11.275, 2.414, 24.087], [7.118, 4.378, 18.565], [8.836, 5.91, 24.139], [3.577, 9.415, 24.142], [11.229, 7.667, 22.13], [9.98, 7.663, 23.717], [1.902, 9.361, 20.366], [7.393, 9.411, 22.617], [4.583, 2.476, 20.369], [9.981, 0.66, 23.719], [1.9, 2.397, 20.457], [8.506, 4.158, 22.327], [5.171, 1.416, 18.17], [9.951, 2.29, 19.884], [4.727, 0.662, 23.717], [5.979, 0.661, 22.132], [8.509, 0.659, 22.331], [3.286, 2.469, 18.889], [5.98, 7.66, 22.13], [4.727, 7.664, 23.714], [4.73, 4.163, 23.719], [11.136, 0.562, 19.907], [7.102, 5.965, 20.527], [9.862, 5.871, 20.397], [2.144, 5.916, 22.611], [8.579, 9.345, 18.955], [9.701, 7.563, 18.46], [7.394, 5.91, 22.616], [8.508, 7.662, 22.329], [5.979, 4.162, 22.134], [11.231, 0.662, 22.131], [4.69, 9.577, 19.774], [11.276, 5.915, 24.084], [3.166, 5.879, 18.703], [7.6, 2.188, 16.897], [3.154, 9.164, 16.545], [3.257, 7.666, 22.323], [3.259, 0.666, 22.326], [7.219, 7.663, 18.551], [7.393, 2.408, 22.617], [8.293, 2.656, 18.672], [2.141, 9.416, 22.612], [4.421, 4.158, 18.232], [5.942, 0.712, 20.0], [11.272, 9.416, 24.086], [2.144, 2.414, 22.614], [3.582, 2.415, 24.143], [2.438, 3.409, 15.23], [9.856, 9.345, 20.454], [10.102, 0.04, 18.256], [7.095, 9.341, 20.514], [6.018, 9.411, 24.084], [9.981, 4.16, 23.714], [6.024, 2.411, 24.091], [6.026, 5.915, 24.09], [8.829, 9.412, 24.15], [3.258, 4.164, 22.327], [1.937, 4.087, 18.517], [11.016, 4.099, 19.98], [11.23, 4.16, 22.129], [3.104, 9.238, 18.505], [6.626, 5.368, 13.629], [5.563, 2.638, 11.792], [4.857, 3.942, 13.32], [9.629, 4.328, 18.381], [10.627, 7.001, 12.223], [10.866, 5.814, 16.155], [2.302, 0.712, 18.489], [1.58, 3.02, 10.699], [5.527, 5.837, 15.2], [3.183, 5.959, 16.578], [5.232, 2.579, 15.903], [4.346, 4.305, 15.991], [4.237, 0.465, 14.307], [4.223, 7.558, 16.051], [7.609, 0.635, 18.905], [0.595, 0.553, 15.765]]}, "run_times": ["melt and quench of 2 cells with the learned potential PET-MAD, 64 runs (160 atoms): 2,066 to 4,854 s each on 4 vCPUs (AMD EPYC, Intel Xeon).", "r²SCAN relaxation, 127 runs (160 atoms): 124 to 1,353 s each on 16 vCPUs (AMD EPYC, Intel Xeon).", "HSE06 single point, 4 runs (160 atoms): 469 to 1,361 s each on 16 vCPUs (AMD EPYC, Intel Xeon)."]}